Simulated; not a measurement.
{"formula": "Ti4Co5Al", "space_group": "P4/mmm", "property": "relaxed structure and formation energy", "method": {"name": "r²SCAN", "program": "dft", "known_error": "On magnetic metals in our tests, it missed measured formation enthalpies by 0.08 eV per atom and volumes by 2% on average. Its competing phases and elements may have used any of our builds. Put on one zero, their energies agreed within 0.13 meV per atom in nine of ten, but about one magnetic run in fifty ended in another state."}, "notes": ["A learned potential took the relaxation's first steps, and DFT finished it. No distortion of lower symmetry was looked for, except any that an order of spins or orbitals brings, so the crystal may be unstable against one.", "The hull is built from a list of measured and predicted phases of these elements, in the same method. Most of those were relaxed by a learned potential and then loosely by DFT, which in a few left the potential's cell as it was.", "In our tests the cohesive energies of 22 transition metals missed by 0.4 eV per atom on average, and a compound carries its elements' errors in proportion.", "The states at the Fermi level are averaged over about 0.1 eV.", "A label such as Ti1 counts that element's sites, in the structure's order.", "The formation energy is relative to ω-Ti (lower in r²SCAN than its usual form), ferromagnetic fcc Co (lower in r²SCAN than its usual form) and fcc Al.", "Our list of phases has no other structure of this formula, so none was compared.", "r²SCAN puts the magnetic metals Cr, Fe and Co too low in energy beside many of their compounds, so one that has been made can seem unstable, most of all where that element is among its competing phases. In our tests, the formation energies of CoSb, Co₂P, Zr₂Co, HfCo₂, FeGe, FeSi and Cr₃Si lay about 0.1 to 0.2 eV per atom above measured ones, but those of Pt's alloys with Cr or Fe (CrPt₃, FePt, FePt₃ and Fe₃Pt) lay about as far below.", "r²SCAN can give a metal moments that are too large, or that the real one lacks, and can choose the wrong order."], "values": {"formation_energy_eV_per_atom": -0.444, "energy_above_hull_meV_per_atom": 43, "cohesive_energy_eV_per_atom": 5.04, "band_gap_eV": 0.0, "states_at_fermi_level_per_eV_per_atom": 0.48, "unenhanced_sommerfeld_coefficient_mJ_per_K2_per_mol_of_atoms": 1.12, "density_g_per_cm3": 6.57, "volume_Å3_per_atom": 12.97, "magnetic_order": "ferromagnetic", "kind_of_order_is_decided_in_this_method": true, "net_moment_μB_per_formula_unit": 3.88, "dimensions_of_bonding": 3, "is_polar": false, "nearest_neighbours_Å": {"Ti–Co": 2.52, "Co–Al": 2.55}, "neighbours": {"Ti1": "8 Co (4 at 2.57 and 4 at 2.58 Å) and 6 Ti (4 at 2.96 and 2 at 3.02 Å)", "Ti2": "8 Co (4 at 2.52 and 4 at 2.59 Å), 1 Al at 2.86 Å and 5 Ti (4 at 2.96 and 1 at 3.02 Å)", "Co1": "8 Ti at 2.58 Å and 6 Co (4 at 2.96 and 2 at 3.00 Å)", "Co2": "8 Ti (4 at 2.57 and 4 at 2.59 Å) and 6 Co (1 at 2.93, 4 at 2.96 and 1 at 3.00 Å)", "Co3": "4 Ti at 2.52 Å, 4 Al at 2.55 Å and 6 Co (1 at 2.90, 1 at 2.93 and 4 at 2.96 Å)", "Al": "8 Co at 2.55 Å, 2 Ti at 2.86 Å and 4 Al at 2.96 Å"}, "lowest_mixture_of_other_formulas": [{"formula": "TiCo", "space_group": "Pm-3m", "share_of_atoms": 0.6, "formation_energy_eV_per_atom": -0.408, "structure_is_from": "the Materials Project"}, {"formula": "Co2TiAl", "space_group": "Fm-3m", "share_of_atoms": 0.4, "formation_energy_eV_per_atom": -0.604, "structure_is_from": "the Materials Project"}], "energy_above_that_mixture_meV_per_atom": 43}, "structure": {"cell": {"a": 2.963, "c": 14.775}, "sites": [["Ti", "2g", 0, 0, 0.1022], ["Ti", "2g", 0, 0, 0.3066], ["Co", "1c", 0.5, 0.5, 0], ["Co", "2h", 0.5, 0.5, 0.2033], ["Co", "2h", 0.5, 0.5, 0.4019], ["Al", "1b", 0, 0, 0.5]], "relaxed_in": "r²SCAN", "before_relaxation": {"source": "a calculated one from the Alexandria database", "space_group": "P4/mmm", "cell": {"a": 2.958, "c": 14.738}, "sites": [["Ti", "2g", 0, 0, 0.1018], ["Ti", "2g", 0, 0, 0.3064], ["Co", "1c", 0.5, 0.5, 0], ["Co", "2h", 0.5, 0.5, 0.206], ["Co", "2h", 0.5, 0.5, 0.403], ["Al", "1b", 0, 0, 0.5]]}}, "run_times": {"relaxation_and_ground_state": ["The learned potential PET-OMat, first guess at the structure, which DFT may not use (10 atoms): 9 s on 4 vCPUs (AMD EPYC).", "r²SCAN single point, 11 runs (10 atoms): from 9 s (64 k-points, spin-polarised) to 38 s (676 k-points, spin-polarised) on 4 vCPUs (AMD EPYC), summing to 4.0 min.", "r²SCAN single point, 22 runs (spin-polarised): from 11 s (20 atoms, 196 k-points, light settings) to 51 s (40 atoms, 128 k-points, light settings) on 16 vCPUs (AMD EPYC), summing to 7.3 min.", "r²SCAN relaxation, 4 runs (spin-polarised): from 13 s (10 atoms, 324 k-points, 5 steps) to 43 s (20 atoms, 140 k-points, 6 steps) on 16 vCPUs (AMD EPYC), summing to 88 s.", "r²SCAN single point with band energies (10 atoms, 676 k-points, bands at 175 k-points, spin-polarised): 25 s on 16 vCPUs (AMD EPYC).", "Together these used 2.7 vCPU-hours."]}}